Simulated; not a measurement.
{"formula": "MgInAs", "space_group": "R-3m", "property": "Bader charges", "method": {"name": "r²SCAN+rVV10, with Bader's analysis of the density", "program": "our DFT code", "known_error": "In our tests on over 100 crystals, our DFT code's and VASP's mean charges of an element differed by 0.01 e in the median, and by about 0.3 e at most, in perchlorates, where our DFT code's match a calculation with all the electrons."}, "notes": ["A Bader charge is not an oxidation state: in a salt it's usually smaller, and in an alloy it also counts how the atoms share the space.", "Our own script averages the atoms' charges, and gives any maximum of the density on a bond between two like atoms of a non-metal or metalloid to those atoms.", "Electrons between the atoms, as in an electride, count as an atom's unless the density has a maximum there."], "structure": {"cell": {"a": 4.296, "c": 28.191}, "sites": [["Mg", "6c", 0, 0, 0.1324], ["In", "6c", 0, 0, 0.3726], ["As", "6c", 0, 0, 0.2299]], "relaxed_in": "r²SCAN+rVV10", "starting_structure": "a calculated one from the Alexandria database"}, "values": {"mean_charges_e": {"Mg": 1.58, "In": 0.39, "As": -1.98}, "mean_basin_volumes_Å3": {"Mg": 6.8, "In": 29.0, "As": 39.2}}, "ground_state": {"method": "r²SCAN+rVV10", "program": "our DFT code", "energy_above_hull_meV_per_atom": 134, "magnetic_order": "none"}, "run_times": {"this_property": ["Our DFT code, r²SCAN+rVV10 single point with Bader charges (6 atoms, 722 k-points): 38 s on 4 vCPUs (Intel Xeon)."]}}